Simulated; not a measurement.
{"formula": "BaCuP", "space_group": "P6_3/mmc", "property": "orbital make-up of the electronic states", "method": {"name": "r²SCAN, with Löwdin's projections of the states", "program": "our DFT code", "known_error": "In our tests on 61 crystals, our DFT code and VASP agreed within 0.05 eV on a centre and 1 point on a share nine times in ten, but another choice of orbitals often changes a share by 10 to 60% of itself, and typically moves a centre by 0.1 eV, or by 0.3 for an early metal's d and 0.7 for a metal's p."}, "notes": ["Our DFT code projects the states on free atoms' orbitals, made orthogonal by Löwdin's method, and our own script averages over energy, so counts and shares are approximate.", "A shell's centre is the mean energy of the middle 80% of its filled states, over all its element's atoms, and its marks are the means around their 10% and 90% points. Its count includes its share of the bonds, so a formally empty shell has one too.", "Energies are from the Fermi level, and states are counted down to −12 eV, or −17 for Ba 5p and P 3p. A shell may have gaps between its marks, so its centre is a mean and needn't be a level. Weight in a distant band can pull a mark far out, and the centre too.", "Densities of states are of both spins, and are converged to about 5%, except beside narrow peaks and in dips. Those at the Fermi level are averaged over about 0.1 eV, so beside a steep edge they take in its tail.", "The rest of the states lies in shells that aren't named, such as most elements' outer s, or in no orbital, as between the atoms. Most metals' empty p shells aren't projected on, so their neighbours' counts and shares take in part of that weight.", "The empty d shell of Ba is projected on for the shares, and not for the counts.", "The d shell of Ba is wide enough to take in part of the neighbours' states, so its weight at the Fermi level can be too high.", "These states are calculated without spin–orbit coupling, which would split Ba 5p."], "caution": "The crystal's structure or ground state is in some doubt; see the notes after the results.", "values": {"filled_shells": {"Ba 5p": {"electrons_per_atom": 6.0, "centre_eV": -13.71, "lower_mark_eV": -14.1, "upper_mark_eV": -12.8}, "Cu 3d": {"electrons_per_atom": 9.8, "centre_eV": -3.06, "lower_mark_eV": -3.8, "upper_mark_eV": -1.9}, "P 3p": {"electrons_per_atom": 4.7, "centre_eV": -2.72, "lower_mark_eV": -4.7, "upper_mark_eV": -1.0}}, "states_at_the_fermi_level_per_eV_per_atom": 0.11, "mean_states_per_eV_per_atom_in_ranges_from_the_fermi_level": {"−1.5 to 0 eV": 0.45, "−0.3 to 0 eV": 0.11, "0 to 0.3 eV": 0.12, "0 to 1.5 eV": 0.4}, "shares_at_the_fermi_level_percent": {"Ba 5d": 48, "P 3p": 29, "Cu 3d": 13, "the rest": 10}, "states_at_the_fermi_level_per_eV_per_atom_of_its_element": {"Ba 5d": 0.15, "Cu 3d": 0.042, "P 3p": 0.092}}, "structure": {"cell": {"a": 4.189, "c": 9.21}, "sites": [["Ba", "2a", 0, 0, 0], ["Cu", "2c", "1/3", "2/3", 0.25], ["P", "2d", "1/3", "2/3", 0.75]], "relaxed_in": "r²SCAN", "starting_structure": "a calculated one from the Materials Project"}, "ground_state": {"method": "r²SCAN", "program": "our DFT code", "energy_above_hull_meV_per_atom": 0, "magnetic_order": "none"}, "notes_on_the_results": {"notes": ["Within 1.5 eV of the Fermi level the density of states, per eV and atom and averaged over about 0.1 eV, is highest (1.15) at −1.30 eV. Within 1.5 eV of the Fermi level it is lowest (0.098) at −0.05 eV.", "The remaining notes are on the crystal's structure and ground state.", "Learned potentials relaxed some other structures of this formula and put them higher, and DFT didn't calculate them, so one may still be lower."]}, "run_times": {"this_property": ["Our DFT code, r²SCAN single point with density of states, 2 runs (6 atoms, 400 k-points, 2,268-point k-mesh for the density of states): 11 to 31 s each on 4 vCPUs.", "Of these, the runs added for the analysis of the shells used 44 vCPU-seconds.", "Of these, the runs added for the analysis of the Fermi level used 2.1 vCPU-minutes."]}}